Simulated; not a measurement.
{"formula": "CuH8C10O4F6", "space_group": "P-1", "property": "relaxed structure and formation energy", "method": {"name": "r²SCAN+rVV10", "program": "dft", "known_error": "On molecular and organic crystals with hydrogen in our tests, none with a Hubbard U, it put 14 formation energies 0.1 eV per atom below their measured enthalpies, and made volumes 5% too small, on average. Its competing phases and elements may have used any of our builds. Put on one zero, their energies agreed within 0.13 meV per atom in nine of ten, but about one magnetic run in fifty ended in another state."}, "notes": ["The hull is built from a list of measured and predicted phases of these elements, in the same method. Most of those were relaxed by a learned potential and then loosely by DFT, which in a few left the potential's cell as it was.", "In our tests the cohesive energies of 22 transition metals missed by 0.4 eV per atom on average, and a compound carries its elements' errors in proportion.", "The formation energy leaves out zero-point energy, which matters with so much hydrogen.", "The cohesive energy is relative to free atoms, and not to free molecules.", "An organic compound can lie far above the hull and still keep, since its bonds change only over high barriers.", "A label such as H1 counts that element's sites, in the structure's order.", "The formation energy is relative to fcc Cu, H₂ molecules, graphite, O₂ molecules and F₂ molecules.", "Our list of phases has no other structure of this formula, so none was compared.", "r²SCAN binds monovalent Cu in oxides too weakly against divalent Cu and the metal, by about 0.1 eV for each Cu atom in our test against measurement. So it makes Cu₂O unstable against CuO and Cu, though the real one is stable.", "Without a U, the gap in r²SCAN+rVV10 of a compound with moments on an open d shell can be several times too narrow.", "r²SCAN+rVV10 can choose the wrong magnetic order, or give one to a crystal that really has none."], "caution": "Some of these results are doubtful; see the notes after them.", "values": {"formation_energy_eV_per_atom": -0.78, "energy_above_hull_meV_per_atom": 260, "cohesive_energy_eV_per_atom": 4.8, "band_gap_eV": 1.76, "gap_is_direct": false, "least_direct_gap_eV": 2.1, "density_g_per_cm3": 2.13, "volume_Å3_per_atom": 9.93, "magnetic_order": "ferromagnetic", "kind_of_order_is_decided_in_this_method": false, "net_moment_μB_per_formula_unit": 1.0, "dimensions_of_bonding": 0, "is_polar": false, "nearest_neighbours_Å": {"H–C": 1.08, "C–O": 1.27, "C–F": 1.34, "Cu–O": 1.91}, "neighbours": {"Cu": "4 O at 1.91 Å [CuO₄ square, angles 86 to 94°]", "H1, H2, H3 and H4": "1 C at 1.08 to 1.09 Å", "C1": "3 F at 1.34 Å and 1 C at 1.53 Å", "C2 and C5": "1 O at 1.27 Å and 2 C at 1.38 to 1.53 Å", "C3": "1 H at 1.08 Å and 2 C at 1.38 and 1.42 Å (C–C–C 123°)", "C4": "3 H at 1.09 Å and 1 C at 1.49 Å", "O1 and O2": "1 C at 1.27 Å and 1 Cu at 1.91 Å (C–O–Cu 124 to 127°)", "F1, F2 and F3": "1 C at 1.34 Å"}, "lowest_mixture_of_other_formulas": [{"formula": "(H3O)(HF)F", "space_group": "P2_1/c", "share_of_atoms": 0.483, "formation_energy_eV_per_atom": -1.46, "structure_is_from": "the Materials Project"}, {"formula": "C", "share_of_atoms": 0.31}, {"formula": "CO2", "space_group": "Pa-3", "share_of_atoms": 0.103, "formation_energy_eV_per_atom": -1.384, "structure_is_from": "the Materials Project"}, {"formula": "CuF2", "space_group": "P2_1/c", "share_of_atoms": 0.103, "formation_energy_eV_per_atom": -1.855, "structure_is_from": "the Materials Project"}], "energy_above_that_mixture_meV_per_atom": 260}, "measured": ["Measured at 173 K: a = 4.756 Å, b = 8.156 Å, c = 8.607 Å, α = 92.44°, β = 102.36° and γ = 106.15° (Marsh, Acta Crystallographica B, 2009; COD 2104604). The relaxed volume is 7.6% smaller. In the measured cell, the relaxed fractional coordinates put every atom but H within 0.21 Å of its measured place, and every H within 0.27 Å. A measured place of H is often rough, above all where it was found with X-rays, which hardly see H and put it too near the atom that it is bonded to.", "Measured: volume 10.74 Å³/atom (173 K, diffraction)."], "structure": {"cell": {"a": 4.582, "b": 7.909, "c": 8.485, "alpha": 92.3, "beta": 100.39, "gamma": 106.97}, "sites": [["Cu", "1a", 0, 0, 0], ["H", "2i", 0.2339, 0.067, 0.6567], ["H", "2i", 0.2518, 0.5161, 0.1056], ["H", "2i", 0.3552, 0.3651, 0.8969], ["H", "2i", 0.5272, 0.6057, 0.2886], ["C", "2i", 0.2555, 0.7323, 0.6265], ["C", "2i", 0.3774, 0.7982, 0.1536], ["C", "2i", 0.4238, 0.0507, 0.7441], ["C", "2i", 0.4508, 0.627, 0.164], ["C", "2i", 0.473, 0.8866, 0.747], ["O", "2i", 0.1411, 0.7998, 0.0505], ["O", "2i", 0.3191, 0.1597, 0.161], ["F", "2i", 0.0578, 0.783, 0.5151], ["F", "2i", 0.0854, 0.6062, 0.702], ["F", "2i", 0.4225, 0.6571, 0.5479]], "relaxed_in": "r²SCAN+rVV10", "before_relaxation": {"source": "a measured one from the Crystallography Open Database", "space_group": "P-1", "cell": {"a": 4.756, "b": 8.156, "c": 8.607, "alpha": 92.44, "beta": 102.36, "gamma": 106.15}, "sites": [["Cu", "1a", 0, 0, 0], ["H", "2i", 0.2494, 0.0622, 0.6803], ["H", "2i", 0.2741, 0.5444, 0.1069], ["H", "2i", 0.3926, 0.3642, 0.8786], ["H", "2i", 0.4839, 0.6132, 0.2716], ["C", "2i", 0.2498, 0.7406, 0.6361], ["C", "2i", 0.373, 0.8026, 0.1522], ["C", "2i", 0.424, 0.0505, 0.7508], ["C", "2i", 0.4404, 0.6345, 0.1641], ["C", "2i", 0.4686, 0.8916, 0.7534], ["O", "2i", 0.1346, 0.8042, 0.0542], ["O", "2i", 0.323, 0.1547, 0.1566], ["F", "2i", 0.0387, 0.7856, 0.5341], ["F", "2i", 0.1092, 0.6178, 0.7117], ["F", "2i", 0.3934, 0.6712, 0.5498]]}}, "notes_on_the_results": {"notes": ["DFT reaches this structure both by itself and after a learned potential has taken the relaxation's first steps. No distortion of lower symmetry was looked for, except any that an order of spins or orbitals brings, so the crystal may be unstable against one.", "Another state ties with parallel spins, which are shown by convention.", "The lowest orders that were compared lie within 1 meV per magnetic atom of each other, so in this method the crystal would order only below about 10 K, if at all, unless other pairs of spins couple more strongly.", "Its volume ends 8% smaller than in the measured structure from which it began. The calculation leaves out thermal and zero-point expansion.", "The strongest bonds, judged by their lengths, form separate CuH₈C₁₀O₄F₆ groups, and the shortest contact between those is H–H at 2.29 Å. Between atoms other than H it is F–F at 2.86 Å.", "The magnetic order is undecided, since the lowest states are too close to rank with confidence.", "The band gap runs from the top of the valence bands at the zone-boundary point k = (0.5, 0, −0.5) in the majority spin to the bottom of the conduction bands at the zone-boundary point k = (0.5, −0.5, 0) in the other. The least direct gap within one spin lies at the zone-boundary point k = (0.5, −0.5, 0). Here k is in the reciprocal axes of the conventional cell."]}, "run_times": {"relaxation_and_ground_state": ["The learned potential PET-MAD, first guess at the structure, which DFT may not use (29 atoms): 22 s on 4 vCPUs (AMD EPYC).", "r²SCAN+rVV10 single point, 17 runs: from 4 s (29 atoms, 30 k-points, spin-polarised, light settings) to 12 s (29 atoms, 40 k-points, spin-polarised) on 16 vCPUs (AMD EPYC), summing to 2.2 min.", "r²SCAN+rVV10 relaxation, 6 runs (spin-polarised): from 17 s (29 atoms, 160 k-points, 2 steps) to 60 s (29 atoms, 40 k-points, 15 steps) on 16 vCPUs (AMD EPYC), summing to 3.5 min.", "r²SCAN+rVV10 single point with band energies, 2 runs (29 atoms, 160 k-points, spin-polarised): 25 s (bands at 53 k-points) and 40 s (bands at 103 k-points) on 16 vCPUs (AMD EPYC).", "Together these used 1.8 vCPU-hours."]}}